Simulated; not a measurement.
{"formula": "NaEuGeO4", "space_group": "Pnma", "property": "electric field gradients and quadrupole couplings", "method": {"name": "r²SCAN", "program": "dft", "known_error": "In our tests on 74 crystals, none a known magnet or with a U, 83 quadrupole couplings lay typically 10% from the measured ones, but small ones can be far off, and in four salts with nearly degenerate d orbitals Fe's Mössbauer splittings were mostly 1.6 to 3 times too large."}, "notes": ["The gradients are for atoms at rest. Vzz is the tensor's principal value of largest size. A coupling is the size of eQVzz/h, for the isotope's tabulated quadrupole moment Q (Stone, IAEA, INDC(NDS)-0833, 2021). A site's number counts its element's sites in the structure's order.", "Spin–orbit coupling is left out, which can move the gradients at and beside Eu. In our tests it moved some heavy elements' by next to nothing, and Bi's in Bi₂Se₃ by over half.", "The gradients are those of the magnetic state, whose order, uneven filling of the orbitals or slight distortion can give a site a gradient or an asymmetry that the structure's symmetry forbids. Where it makes a site's atoms differ, the largest is given. An NQR line leaves out the hyperfine field of that order, which would split it.", "The remaining notes are on the crystal's structure and ground state.", "r²SCAN puts Eu's filled 4f levels too high, which narrows the gap of a compound of divalent Eu or closes it, and its volume can be 5% too small. It also binds trivalent Eu too weakly, by about 0.6 eV for each Eu atom beyond its usual error, in our test against measurement.", "Beside the open 4f shell of trivalent Ce, Eu or Yb, the gap in r²SCAN usually opens at the 4f levels, and was 4 to 8 times too narrow in our tests on five oxides.", "r²SCAN can choose the wrong magnetic order, or give one to a crystal that really has none."], "caution": "Some of these results are doubtful; see the notes after them.", "values": {"sites": {"Na": {"Vzz_1e21_V_per_m2": 1.05, "asymmetry": 0.18, "Vzz_axis": "at 81° to its shortest bond (to O)", "isotope": "23Na", "quadrupole_coupling_size_MHz": 2.63, "highest_NQR_line_MHz": 1.32}, "Eu": {"Vzz_1e21_V_per_m2": null}, "Ge": {"Vzz_1e21_V_per_m2": -5.1, "asymmetry": 0.97, "isotope": "73Ge", "quadrupole_coupling_size_MHz": 24.2, "highest_NQR_line_MHz": 3.71}, "O1": {"Vzz_1e21_V_per_m2": 8.67, "asymmetry": 0.22, "isotope": "17O", "quadrupole_coupling_size_MHz": 5.36, "highest_NQR_line_MHz": 1.59}, "O2": {"Vzz_1e21_V_per_m2": 9.52, "asymmetry": 0.17, "isotope": "17O", "quadrupole_coupling_size_MHz": 5.9, "highest_NQR_line_MHz": 1.76}, "O3": {"Vzz_1e21_V_per_m2": 7.48, "asymmetry": 0.1, "isotope": "17O", "quadrupole_coupling_size_MHz": 4.63, "highest_NQR_line_MHz": 1.39}}}, "structure": {"cell": {"a": 11.533, "b": 6.612, "c": 5.262}, "sites": [["Na", "4a", 0, 0, 0], ["Eu", "4c", 0.2222, 0.25, 0.4916], ["Ge", "4c", 0.4064, 0.25, 0.9383], ["O", "4c", 0.0475, 0.25, 0.6837], ["O", "4c", 0.3953, 0.25, 0.2671], ["O", "8d", 0.1677, 0.5454, 0.2889]], "relaxed_in": "r²SCAN", "starting_structure": "a calculated one from the Materials Project"}, "ground_state": {"method": "r²SCAN", "program": "dft", "energy_above_hull_meV_per_atom": 0, "magnetic_order": "ferromagnetic"}, "notes_on_the_results": {"notes": ["In 10²¹ V/m², Vzz comes out as +12.5 (asymmetry 0.42) at Eu. That isn't given as a value, since the f shell isn't half full, and this calculation can't be relied on for which of its orbitals are filled.", "Where the asymmetry is near 1, Vzz's sign and axis say little.", "The remaining notes are on the crystal's structure and ground state.", "Its Eu has a moment of about 6 μB, which marks it as trivalent, or nearly so. The real trivalent ion has no moment in its ground state, since its orbital moment, which is left out here, cancels its spin. r²SCAN also puts its one empty majority-spin 4f level at or just above the Fermi level, which closes any real gap or makes it far too narrow."]}, "run_times": {"this_property": ["r²SCAN single point with electric field gradients (28 atoms, 128 k-points, spin-polarised): 98 s on 16 vCPUs (AMD EPYC)."]}}